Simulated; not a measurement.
{"material": "amorphous SiO₂/largely crystalline HfO₂ with an oxide layer of 75% Ti and 25% Eu", "family": "dipole layers between amorphous silica and largely crystalline hafnia", "design": {"dopant": "Eu", "codopant": "Ti", "share": 75}, "added_cations_1e14_per_cm2": {"Eu": 1.81, "Ti": 5.44}, "method": "Learned potentials made this structure. NEP89 quenched the two films, and PET-MAD relaxed them, and then, with every mass set to 25 u, melted the middle of the stack at 5000 K, held it at 3200 K for 4.5 ps, cooled it to 1400 K in 9 ps and then to 100 K, and relaxed it. r²SCAN in VASP at 420 eV (PAW, Γ point, dipole correction) then relaxed it for up to 12 steps, towards 0.12 eV/Å. Atoms tagged 0 stayed where the potentials put them, and those tagged 2 moved as one body. A threshold shift is the vacuum step of a blank, which is the same stack with a layer of HfO₂, less this stack's. The learned potential is poor for open 4f shells, so it melted Y in place of Eu, and only the DFT relaxation tells the two apart. There Eu is trivalent, with its 4f electrons held in the core, so their levels are left out of the gap. Our DFT code has no PAW file of Eu, Gd or Yb with 4f in the core, so VASP calculated these cells. The undoped ones are our DFT code's.", "check_against_measurements": "This method missed its check: for six elements, differences between mean shifts were 0.32 V off, where 0.25 was allowed and predicting no change gives 0.44. That supports a large change's direction, and not its size. The other quantities are unchecked. No measured shift was compared for Eu. Measured with Ti alone, in other stacks: about +0.25 V for 1 nm of its oxide (Maeng et al., Applied Physics Letters 96, 082905, 2010).", "limits": "There is no silicon channel, gate metal or fixed charge, and the layer was put at the interface by hand. The potentials have no explicit long-range electrostatics. PET-MAD's energies favour large dipoles more than r²SCAN's do, so it probably exaggerates differences between layers. The slab's free faces can set its gap. The melt's height is fixed by an assumed volume for each oxide, which the added thickness mostly repeats.", "note": "This is one small glass. Its step scatters from glass to glass by 0.6 to 1.2 V, depending on the layer, so only the mean of many is a prediction. A state's shares are of its weight inside VASP's PAW spheres, and another division would give other shares.", "zero_of_the_shifts": "The blank only adds HfO₂ to HfO₂, which should shift nothing, yet its vacuum step lies 0.26 ± 0.05 V from that of the stack with no layer, for an unknown cause. So the zero of these shifts is unsure by about that much, and those from the blank were mostly more negative than the measured ones. This layer's mean shift is negative from the blank and positive from the stack with no layer, so the calculation doesn't show which way it moves a threshold.", "threshold_shift_of_all_cells_V": {"mean": -0.197, "standard_error": 0.057, "cells": 125, "mean_from_the_stack_with_no_layer": 0.061}, "r2SCAN": {"vacuum_step_hafnia_less_silica_eV": -1.429, "slab_gap_eV": 3.013, "highest_filled_state_shares": {"Si": 0.0, "O": 0.9, "Hf": 0.07, "Ti": 0.01, "Eu": 0.02}, "lowest_empty_state_shares": {"Si": 0.0, "O": 0.09, "Hf": 0.05, "Ti": 0.86, "Eu": 0.0}, "threshold_shift_V": 0.162, "largest_force_left_eV_per_angstrom": 0.102, "dopants": {"Eu": {"effective_coordination_number": 6.95, "oxygen_bond_angstrom": 2.378, "share_of_its_oxygens_on_Si": 0.23, "share_of_its_oxygens_on_Hf": 0.62}, "Ti": {"effective_coordination_number": 4.36, "oxygen_bond_angstrom": 1.87, "share_of_its_oxygens_on_Si": 0.42, "share_of_its_oxygens_on_Hf": 0.42}}, "Si_O_Si_bridges": 42, "oxygens_on_one_Si": 12, "O_O_bonds": 0}, "structure_from_the_learned_potentials": {"cell_angstrom": [10.5, 10.5, 29.0], "elements": "Si O Si O O O O O O Si O O Si O O O Si O O O Si O O O Si O O O O O Si O Si Si Si Si Si Si O O O O O Si Si O O O Si O O Si O Si Si O O Si O Si O O O O Si O O O O O Si O O O O Hf O O O O Hf O O Hf O Hf Hf O O O O O Hf O Hf O Hf O Hf Hf Hf O Hf O Hf O Hf O Hf O O Hf O O Hf O Hf O O O O O O Hf Hf Hf Hf O O O O Hf O O O O O O O O O Hf O O O O O O O Ti O O O Eu Ti Ti Ti O Eu O O Ti Ti O O O O", "tags": "11010110011110111000000011111010111100011100100100101001100110111001000112222112122212121111211211121212221122211211221112111221122222221111221211111111111111111111111", "positions_angstrom": [[8.634, 2.509, 11.527], [5.193, 1.922, 13.234], [9.562, 9.841, 6.467], [7.926, 6.17, 10.046], [8.583, 8.67, 5.858], [9.373, 1.161, 12.106], [2.956, 7.722, 14.175], [3.155, 3.699, 8.022], [9.185, 4.072, 5.762], [9.447, 10.209, 12.883], [2.295, 0.328, 9.98], [9.263, 7.26, 15.153], [7.646, 7.748, 9.669], [2.905, 9.26, 7.754], [3.886, 8.736, 10.068], [5.716, 3.53, 9.667], [2.542, 9.325, 9.391], [1.441, 1.63, 7.457], [7.373, 2.01, 5.941], [2.531, 6.176, 7.472], [7.741, 3.559, 6.393], [5.068, 5.57, 7.751], [2.299, 7.861, 5.531], [6.284, 1.317, 8.213], [4.325, 7.019, 13.713], [1.279, 2.775, 9.731], [9.048, 8.53, 9.907], [4.58, 7.272, 12.133], [3.163, 0.381, 13.959], [8.574, 0.166, 7.483], [7.846, 4.356, 13.628], [7.752, 3.458, 8.048], [4.975, 8.575, 11.244], [6.858, 2.581, 9.076], [4.431, 3.896, 10.558], [4.711, 0.401, 13.476], [7.122, 0.737, 6.956], [2.515, 6.272, 5.854], [0.587, 4.054, 7.477], [0.755, 1.99, 15.235], [3.61, 2.516, 10.719], [3.665, 5.211, 9.922], [2.121, 0.061, 5.553], [1.067, 1.28, 5.888], [8.918, 5.553, 11.203], [4.037, 5.784, 5.377], [10.129, 0.573, 5.554], [1.25, 8.416, 9.87], [3.575, 5.255, 8.306], [0.416, 9.106, 6.978], [4.875, 4.386, 12.019], [7.108, 8.424, 6.557], [9.336, 3.954, 11.045], [5.492, 5.781, 6.191], [1.964, 9.177, 6.428], [6.435, 8.339, 10.576], [5.789, 7.513, 14.393], [1.657, 3.068, 8.194], [7.347, 8.009, 8.117], [2.162, 1.79, 10.681], [8.055, 5.604, 12.6], [6.373, 9.893, 6.398], [7.985, 9.551, 13.314], [10.206, 6.581, 11.208], [10.39, 8.163, 10.742], [0.985, 2.749, 5.179], [1.237, 5.369, 5.306], [7.771, 1.998, 10.27], [6.233, 7.219, 5.925], [6.572, 4.59, 5.865], [0.334, 4.105, 5.876], [7.868, 5.221, 16.646], [2.439, 4.067, 18.133], [2.393, 8.258, 22.0], [0.63, 3.325, 23.815], [4.142, 7.145, 22.287], [5.887, 5.738, 21.801], [0.485, 4.366, 19.736], [2.226, 6.768, 18.159], [7.646, 0.518, 23.752], [5.881, 0.36, 19.666], [4.138, 3.329, 23.814], [0.636, 0.516, 23.758], [4.136, 1.894, 22.289], [5.584, 10.331, 14.733], [0.642, 7.142, 22.294], [9.328, 5.634, 19.706], [7.634, 3.328, 23.811], [9.941, 3.803, 17.158], [5.718, 1.683, 18.135], [9.75, 6.615, 17.961], [0.62, 6.899, 20.184], [9.384, 4.478, 23.388], [0.69, 1.667, 20.175], [5.957, 5.493, 19.638], [2.38, 0.482, 21.804], [0.696, 8.173, 18.544], [0.923, 8.372, 16.414], [9.645, 9.047, 15.829], [2.384, 4.477, 23.389], [4.16, 8.149, 18.471], [5.886, 3.009, 21.994], [9.367, 0.301, 19.671], [4.134, 5.769, 23.755], [0.632, 1.891, 22.286], [4.148, 8.577, 23.815], [4.107, 2.927, 18.562], [2.45, 1.581, 18.203], [5.887, 4.479, 23.383], [7.641, 8.578, 23.813], [5.892, 8.262, 21.992], [2.256, 6.956, 15.889], [7.625, 9.599, 19.759], [9.385, 5.738, 21.808], [2.352, 5.441, 19.663], [0.598, 9.664, 19.915], [9.395, 9.73, 23.384], [9.395, 8.259, 22.0], [4.136, 1.67, 20.184], [7.643, 1.592, 20.095], [5.839, 9.388, 18.118], [0.646, 8.574, 23.821], [6.16, 6.948, 18.201], [2.437, 0.216, 19.717], [0.771, 2.8, 18.458], [7.637, 1.894, 22.282], [5.895, 9.727, 23.384], [7.734, 6.962, 20.098], [4.147, 6.868, 20.048], [5.889, 0.485, 21.801], [7.633, 5.77, 23.76], [7.642, 7.145, 22.288], [4.138, 0.518, 23.757], [2.383, 3.006, 22.003], [9.39, 0.484, 21.797], [2.378, 5.733, 21.805], [9.378, 9.225, 17.988], [4.204, 9.666, 19.985], [4.178, 4.368, 19.997], [4.216, 5.53, 14.397], [0.636, 5.766, 23.765], [2.393, 9.727, 23.389], [9.596, 1.56, 18.174], [9.384, 3.012, 21.995], [2.465, 9.262, 18.27], [9.208, 4.334, 14.539], [6.455, 4.343, 14.472], [7.752, 2.978, 12.792], [4.986, 9.898, 12.207], [2.03, 1.796, 13.946], [4.14, 7.254, 16.635], [8.2, 2.018, 15.887], [5.524, 4.316, 17.844], [5.841, 5.829, 16.165], [9.678, 2.838, 15.593], [7.409, 8.445, 18.343], [4.794, 3.685, 13.644], [7.571, 8.91, 16.259], [7.594, 2.887, 17.882], [1.548, 1.791, 12.168], [7.719, 4.416, 19.535], [9.561, 5.767, 16.183], [6.779, 9.047, 14.611], [10.347, 9.182, 12.001], [3.138, 3.156, 14.262], [0.908, 5.568, 15.752], [10.153, 10.267, 14.346]]}, "structure_after_r2SCAN": {"cell_angstrom": [10.5, 10.5, 29.0], "elements": "Si O Si O O O O O O Si O O Si O O O Si O O O Si O O O Si O O O O O Si O Si Si Si Si Si Si O O O O O Si Si O O O Si O O Si O Si Si O O Si O Si O O O O Si O O O O O Si O O O O Hf O O O O Hf O O Hf O Hf Hf O O O O O Hf O Hf O Hf O Hf Hf Hf O Hf O Hf O Hf O Hf O O Hf O O Hf O Hf O O O O O O Hf Hf Hf Hf O O O O Hf O O O O O O O O O Hf O O O O O O O Ti O O O Eu Ti Ti Ti O Eu O O Ti Ti O O O O", "tags": "11010110011110111000000011111010111100011100100100101001100110111001000112222112122212121111211211121212221122211211221112111221122222221111221211111111111111111111111", "positions_angstrom": [[8.854, 2.585, 11.407], [5.646, 2.216, 13.18], [9.562, 9.841, 6.467], [8.073, 6.295, 10.081], [8.583, 8.67, 5.858], [9.669, 1.199, 11.726], [3.573, 8.116, 14.175], [3.155, 3.699, 8.022], [9.185, 4.072, 5.762], [9.749, 10.358, 12.666], [2.48, 0.424, 10.002], [9.968, 7.576, 15.088], [7.865, 7.859, 9.624], [2.905, 9.26, 7.754], [4.199, 8.976, 10.0], [5.682, 3.567, 9.579], [2.764, 9.428, 9.395], [1.441, 1.63, 7.457], [7.373, 2.01, 5.941], [2.531, 6.176, 7.472], [7.741, 3.559, 6.393], [5.068, 5.57, 7.751], [2.299, 7.861, 5.531], [6.284, 1.317, 8.213], [4.862, 7.322, 13.64], [1.353, 2.786, 9.751], [9.342, 8.54, 9.717], [4.964, 7.531, 12.046], [3.611, 0.664, 13.9], [8.574, 0.166, 7.483], [8.4, 4.423, 13.676], [7.752, 3.458, 8.048], [5.311, 8.857, 11.167], [6.844, 2.6, 9.077], [4.525, 4.024, 10.588], [5.153, 0.693, 13.397], [7.122, 0.737, 6.956], [2.515, 6.272, 5.854], [0.587, 4.054, 7.477], [1.325, 2.061, 15.325], [3.687, 2.675, 10.871], [3.67, 5.263, 9.924], [2.121, 0.061, 5.553], [1.067, 1.28, 5.888], [9.161, 5.615, 11.105], [4.037, 5.784, 5.377], [10.129, 0.573, 5.554], [1.552, 8.446, 9.876], [3.575, 5.255, 8.306], [0.416, 9.106, 6.978], [5.169, 4.606, 11.949], [7.108, 8.424, 6.557], [9.482, 4.018, 10.824], [5.492, 5.781, 6.191], [1.964, 9.177, 6.428], [6.787, 8.631, 10.551], [6.355, 7.829, 14.23], [1.657, 3.068, 8.194], [7.347, 8.009, 8.117], [2.285, 1.871, 10.724], [8.496, 5.64, 12.597], [6.373, 9.893, 6.398], [8.248, 9.803, 13.046], [10.473, 6.603, 11.047], [10.644, 8.189, 10.635], [0.985, 2.749, 5.179], [1.237, 5.369, 5.306], [7.72, 2.132, 10.346], [6.233, 7.219, 5.925], [6.572, 4.59, 5.865], [0.334, 4.105, 5.876], [8.586, 5.564, 16.634], [3.177, 4.622, 18.142], [3.148, 8.898, 21.95], [1.385, 3.964, 23.765], [4.897, 7.784, 22.236], [6.642, 6.378, 21.75], [1.204, 4.957, 19.671], [2.884, 7.292, 18.115], [8.401, 1.157, 23.701], [6.622, 0.914, 19.638], [4.893, 3.968, 23.763], [1.391, 1.155, 23.707], [4.89, 2.533, 22.238], [6.01, 10.617, 14.667], [1.397, 7.781, 22.243], [10.081, 6.217, 19.681], [8.388, 3.967, 23.76], [10.701, 4.236, 17.079], [6.389, 2.21, 18.124], [10.47, 7.087, 17.89], [1.345, 7.508, 20.139], [10.139, 5.117, 23.338], [1.432, 2.268, 20.147], [6.633, 6.054, 19.621], [3.135, 1.121, 21.753], [1.411, 8.742, 18.472], [1.586, 8.889, 16.353], [10.237, 9.366, 15.748], [3.139, 5.116, 23.338], [4.938, 8.727, 18.408], [6.64, 3.649, 21.943], [10.102, 0.886, 19.64], [4.889, 6.408, 23.704], [1.387, 2.531, 22.236], [4.903, 9.216, 23.764], [4.822, 3.48, 18.576], [3.19, 2.129, 18.184], [6.642, 5.118, 23.332], [8.396, 9.217, 23.762], [6.647, 8.901, 21.941], [2.923, 7.449, 15.919], [8.382, 10.219, 19.764], [10.14, 6.377, 21.757], [3.067, 6.023, 19.636], [1.311, 10.255, 19.821], [10.15, 10.369, 23.334], [10.15, 8.899, 21.949], [4.865, 2.252, 20.174], [8.394, 2.208, 20.04], [6.616, 9.913, 18.138], [1.401, 9.214, 23.77], [6.875, 7.46, 18.182], [3.167, 0.77, 19.68], [1.522, 3.355, 18.428], [8.392, 2.533, 22.232], [6.65, 10.366, 23.333], [8.535, 7.651, 20.027], [4.872, 7.461, 19.992], [6.644, 1.124, 21.75], [8.388, 6.409, 23.71], [8.396, 7.784, 22.237], [4.893, 1.157, 23.706], [3.138, 3.645, 21.953], [10.145, 1.124, 21.746], [3.133, 6.373, 21.754], [10.03, 9.691, 17.916], [4.94, 10.256, 19.928], [4.888, 4.951, 19.999], [4.796, 5.857, 14.372], [1.391, 6.406, 23.715], [3.148, 10.366, 23.338], [10.414, 2.047, 18.102], [10.139, 3.651, 21.944], [3.197, 9.78, 18.254], [9.815, 4.487, 14.522], [6.991, 4.518, 14.494], [8.337, 3.012, 12.884], [5.327, 10.193, 12.115], [2.458, 2.039, 13.903], [4.831, 7.756, 16.62], [8.787, 2.327, 15.975], [6.24, 4.85, 17.883], [6.577, 6.298, 16.091], [10.316, 3.051, 15.664], [8.196, 8.929, 18.416], [5.231, 3.988, 13.624], [8.182, 9.185, 16.129], [8.271, 3.469, 17.9], [1.697, 1.861, 12.229], [8.436, 5.075, 19.569], [10.308, 6.104, 16.154], [7.279, 9.391, 14.528], [10.587, 9.203, 11.899], [3.542, 3.47, 14.144], [1.647, 6.006, 15.746], [10.412, 10.514, 14.153]]}, "run_times": ["melt and quench of 2 cells with the learned potential PET-MAD, 64 runs (167 atoms): 2,162 to 5,588 s each on 4 vCPUs (AMD EPYC, Intel Xeon).", "r²SCAN relaxation in VASP, 128 runs (167 atoms): 905 to 18,581 s each on 16 vCPUs (AMD EPYC, Intel Xeon).", "HSE06 single point in VASP, 4 runs (167 atoms): 1,545 to 2,309 s each on 16 vCPUs (AMD EPYC)."]}